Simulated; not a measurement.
{"material": "amorphous Si₅₃N₄₇ at 2.828 g/cm³", "family": "covalent amorphous films", "design": {"base": "Si", "second": "N", "second_percent": 47, "third": null, "third_percent": 0, "fourth": null, "fourth_percent": 0, "packing": 99}, "nominal_atomic_percent": {"N": 47.0, "Si": 53.0}, "method": "One cell of this glass, which learned potentials quenched from the melt and DFT then relaxed. One cell's values scatter about the glass's. Springs hindered gas molecules from forming while it was hot, and where there is Si they also hinder any O from bonding to C or H. The density is an input. So fast a quench leaves far more dangling bonds than a real film has, and the composition may really crystallise or unmix. VASP then calculated the cells in r²SCAN+rVV10 at one k-point, without spin. A cell counts as relaxed if no force is over 0.15 eV/Å. A learned potential proposes how the ions follow a strain or a field, and directions in which it slides are pinned. That can leave one cell's modulus a fifth too high. The moduli are Voigt's averages, an upper bound. Neighbours are counted within 0.4 Å of the sum of their covalent radii but not across four-membered rings, and their means are over the atoms other than hydrogen. The mean bond length averages each kind of bond's median, and leaves out bonds to hydrogen. The formation energy is from the elements' crystals and molecules, whose runs had their own cutoff and k-meshes, with no correction. The electrons' responses are plain r²SCAN's. The spectrum is of independent electrons on a finer mesh, with the empty bands raised by HSE06's shift. The index is at 633 nm, from ε∞ in a finite field, with that spectrum's dispersion. A defect's absorption can pull a cell's index below √ε∞.", "check_against_measurements": {"summary": "Against measurements on deposited films, at their measured densities, this method's mean error, and its root-mean-square error in a change, were: Young's modulus 15% high and 31% (9 cases, and 4 with no value); index 31% high and 76% (10 cases, and 7 with no value); dielectric constant κ 4% low and 23% (13 cases, and 1 with no value). Over amorphous materials of all sorts, they were 1% high and 2% for 50 bond lengths, and 1% high and 13% for 53 coordination numbers. The index did no better than predicting no change. No formation energy or thermal conductivity was compared.", "properties": {"Young's modulus": {"bar": "missed, with an error in a change of 31%, against a bar of 22% and 143% for predicting no change", "least_change_taken_as_resolved": "37%"}, "dielectric constant κ": {"bar": "missed, with an error in a change of 23%, against a bar of 15% and 40% for predicting no change", "least_change_taken_as_resolved": "27%"}, "mean bond length": {"bar": "missed, with an error in a change of 2.7% among films, against a bar of 2% and 22% for predicting no change", "least_change_taken_as_resolved": "4%"}, "mean coordination number": {"bar": "missed, with an error in a change of 13% (15% among films), against a bar of 10% and 69% for predicting no change", "least_change_taken_as_resolved": "17%"}}, "failed": {"refractive index": "an error in a change of 76%, against a bar of 3.5% and 18% for predicting no change"}}, "atoms_in_the_cell": {"N": 48, "Si": 54}, "density_g_per_cm3": 2.828, "youngs_modulus_gpa": 210.73, "mean_coordination": 3.529, "mean_bond_length_angstrom": 1.874, "formation_energy_ev_per_atom": -0.812, "pressure_gpa": -0.535, "static_dielectric_constant": 10.036, "refractive_index": 2.637, "bulk_modulus_gpa": 137.701, "shear_modulus_gpa": 84.634, "electronic_dielectric_constant": 6.042, "hse06_gap_between_levels_at_gamma_ev": 1.505, "failures": [], "structure_from_the_learned_potential": {"cubic_cell_side_angstrom": 10.873, "positions_angstrom": {"N": [[9.937, 1.392, 4.279], [3.031, 1.041, 2.04], [1.277, 6.961, 8.656], [10.569, 1.06, 6.913], [9.415, 2.455, 10.479], [7.656, 10.586, 3.927], [9.79, 9.69, 5.482], [8.155, 1.87, 2.261], [3.633, 1.634, 9.251], [7.882, 4.325, 3.58], [9.248, 5.43, 1.504], [6.91, 3.939, 0.951], [1.09, 5.262, 6.539], [7.345, 10.754, 6.665], [9.578, 3.936, 5.956], [7.726, 8.421, 8.14], [9.799, 7.35, 10.217], [1.247, 8.238, 6.1], [8.201, 0.081, 9.333], [10.575, 9.236, 8.121], [0.968, 0.422, 9.516], [0.173, 3.292, 8.307], [2.901, 8.763, 1.995], [5.518, 10.473, 8.797], [1.586, 2.661, 10.842], [2.582, 2.68, 6.615], [1.081, 8.91, 10.682], [6.415, 2.076, 9.862], [9.69, 6.969, 6.552], [5.892, 4.77, 9.418], [0.704, 6.894, 1.656], [8.259, 2.349, 7.791], [2.172, 10.502, 7.541], [10.502, 5.847, 4.087], [0.072, 1.999, 1.904], [1.478, 0.13, 5.062], [7.438, 2.219, 5.104], [2.594, 4.38, 8.912], [0.404, 5.012, 10.487], [7.456, 8.217, 5.374], [5.372, 2.749, 2.738], [3.881, 1.579, 4.772], [5.5, 1.993, 7.168], [1.434, 2.876, 4.107], [4.226, 3.542, 0.32], [9.791, 10.737, 0.712], [2.849, 6.672, 10.807], [5.015, 10.693, 2.747]], "Si": [[2.691, 0.137, 9.102], [4.422, 7.302, 10.233], [6.979, 5.317, 6.887], [4.137, 8.533, 5.339], [7.151, 10.058, 8.231], [6.11, 7.989, 4.297], [4.302, 2.677, 6.086], [3.114, 7.667, 3.411], [6.088, 6.915, 0.992], [5.25, 1.332, 8.769], [10.651, 0.311, 5.356], [4.264, 4.806, 4.992], [0.243, 8.145, 9.351], [10.483, 8.498, 6.521], [3.941, 6.507, 6.53], [5.215, 5.998, 8.392], [9.529, 4.756, 3.095], [5.024, 6.161, 3.07], [1.826, 5.721, 9.745], [10.747, 2.711, 3.422], [2.411, 4.252, 3.536], [1.767, 6.822, 7.007], [7.111, 1.59, 6.654], [8.062, 9.8, 5.388], [1.928, 7.854, 0.876], [9.872, 2.657, 7.222], [8.533, 10.0, 10.701], [3.028, 3.058, 10.049], [3.739, 10.293, 1.603], [4.388, 1.373, 3.147], [7.025, 3.189, 2.447], [0.613, 10.542, 0.158], [6.47, 9.807, 2.938], [1.559, 1.435, 1.227], [7.583, 5.384, 9.158], [10.421, 5.491, 5.813], [10.441, 6.184, 0.542], [7.943, 3.877, 5.256], [7.971, 7.311, 6.737], [1.153, 6.245, 3.219], [8.297, 1.265, 3.872], [8.11, 1.824, 9.426], [0.115, 3.31, 10.064], [9.499, 1.558, 1.133], [4.474, 9.728, 10.121], [2.27, 9.714, 6.032], [6.645, 9.121, 0.704], [8.124, 7.652, 9.69], [1.643, 3.864, 7.501], [5.827, 3.535, 10.567], [2.212, 1.732, 5.152], [4.249, 3.974, 2.031], [0.469, 10.806, 8.0], [7.782, 5.349, 0.608]]}}, "structure_relaxed_by_dft": {"cubic_cell_side_angstrom": 10.873, "positions_angstrom": {"N": [[9.943, 1.37, 4.248], [3.031, 1.045, 2.047], [1.242, 6.988, 8.674], [10.593, 1.065, 6.884], [9.423, 2.49, 10.47], [7.658, 10.573, 3.948], [9.785, 9.683, 5.485], [8.163, 1.872, 2.244], [3.652, 1.665, 9.241], [7.879, 4.317, 3.571], [9.259, 5.405, 1.503], [6.879, 3.966, 0.979], [1.05, 5.266, 6.561], [7.342, 10.72, 6.69], [9.56, 3.924, 5.954], [7.689, 8.377, 8.164], [9.704, 7.413, 10.231], [1.236, 8.236, 6.106], [8.271, 0.054, 9.335], [10.566, 9.257, 8.117], [1.008, 0.424, 9.514], [0.168, 3.29, 8.302], [2.894, 8.741, 2.04], [5.543, 10.487, 8.837], [1.59, 2.691, 10.819], [2.569, 2.673, 6.637], [1.043, 8.911, 10.708], [6.45, 2.092, 9.856], [9.682, 6.967, 6.569], [5.872, 4.792, 9.436], [0.706, 6.896, 1.656], [8.276, 2.301, 7.769], [2.17, 10.507, 7.512], [10.472, 5.844, 4.093], [0.101, 2.062, 1.895], [1.48, 0.1, 5.03], [7.451, 2.188, 5.088], [2.595, 4.408, 8.907], [0.394, 5.054, 10.477], [7.455, 8.191, 5.377], [5.375, 2.722, 2.74], [3.877, 1.581, 4.796], [5.513, 1.989, 7.165], [1.435, 2.864, 4.131], [4.228, 3.539, 0.331], [9.853, 10.816, 0.723], [2.874, 6.707, 10.799], [4.97, 10.662, 2.827]], "Si": [[2.728, 0.136, 9.065], [4.423, 7.378, 10.181], [6.967, 5.263, 6.825], [4.126, 8.469, 5.336], [7.155, 10.033, 8.267], [6.122, 7.948, 4.275], [4.29, 2.671, 6.106], [3.103, 7.594, 3.43], [6.405, 7.16, 0.546], [5.268, 1.344, 8.779], [10.657, 0.294, 5.331], [4.201, 4.799, 5.034], [0.192, 8.17, 9.361], [10.477, 8.499, 6.528], [3.886, 6.486, 6.567], [5.234, 6.03, 8.384], [9.528, 4.731, 3.098], [4.996, 6.052, 3.185], [1.836, 5.752, 9.744], [10.753, 2.709, 3.441], [2.411, 4.237, 3.565], [1.737, 6.822, 7.027], [7.117, 1.561, 6.642], [8.055, 9.783, 5.405], [1.935, 7.865, 0.885], [9.878, 2.645, 7.206], [8.571, 10.09, 10.783], [3.039, 3.082, 10.035], [3.732, 10.272, 1.632], [4.376, 1.362, 3.171], [7.018, 3.186, 2.458], [0.651, 10.568, 0.16], [6.458, 9.803, 2.974], [1.587, 1.494, 1.226], [7.595, 5.191, 9.013], [10.393, 5.487, 5.825], [10.421, 6.216, 0.546], [7.92, 3.857, 5.24], [7.958, 7.274, 6.742], [1.13, 6.218, 3.228], [8.302, 1.246, 3.853], [8.14, 1.814, 9.416], [0.117, 3.351, 10.053], [9.525, 1.623, 1.135], [4.448, 9.777, 10.156], [2.273, 9.7, 6.017], [6.661, 9.382, 0.757], [7.998, 7.376, 9.595], [1.637, 3.877, 7.505], [5.828, 3.541, 10.569], [2.203, 1.708, 5.175], [4.287, 3.983, 2.037], [0.482, 10.821, 7.996], [7.816, 5.301, 0.574]]}}, "run_times": ["melt and quenches on learned NEPs in LAMMPS, and an anneal on PET-MAD-S 1.6, 6 runs (98 to 102 atoms): 4,062 to 4,624 s each on 4 vCPUs (AMD EPYC).", "r²SCAN+rVV10 relaxation in VASP, 6 runs (98 to 102 atoms): 312 to 799 s each on 16 vCPUs (AMD EPYC).", "r²SCAN response to a field in VASP, 4 runs (98 to 102 atoms): 774 to 1,864 s each on 16 vCPUs (AMD EPYC, Intel Xeon).", "r²SCAN+rVV10 force constants in VASP, 4 runs (98 to 102 atoms): 551 to 814 s each on 16 vCPUs (AMD EPYC).", "r²SCAN+rVV10 elastic constants in VASP, 6 runs (98 to 102 atoms): 568 to 1,438 s each on 16 vCPUs (AMD EPYC, Intel Xeon).", "HSE06 levels in VASP, 4 runs (98 to 102 atoms): 99 to 131 s each on 16 vCPUs (AMD EPYC, Intel Xeon).", "r²SCAN optical spectrum in VASP, 4 runs (98 to 102 atoms): 309 to 546 s each on 16 vCPUs (AMD EPYC, Intel Xeon)."]}